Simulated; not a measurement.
{"formula": "La3Au4Al7", "space_group": "C2/m", "property": "plasma frequency and Fermi velocity", "method": {"name": "r²SCAN", "program": "The DFT code and BoltzTraP2 26.3.1", "known_error": "In our tests on 28 metals, its plasma frequencies missed the measured ones by 13% in the median and were mostly too high, most of all in the magnets Fe and FeSn, at 1.7 and 2.6 times the measured."}, "notes": ["BoltzTraP2 interpolated the bands from 1412 irreducible k-points. The sums over the Fermi surface are at 300 K, without spin–orbit coupling. The plasma frequency is Drude's, unscreened. All electrons are taken to have one mean free path λ, which isn't calculated. Correlations that make electrons heavier are left out."], "structure": {"cell": {"a": 16.419, "b": 4.428, "c": 9.867, "beta": 126.01}, "sites": [["La", "2a", 0, 0, 0], ["La", "4i", 0.3119, 0, 0.315], ["Au", "4i", 0.1287, 0, 0.8534], ["Au", "4i", 0.3451, 0, 0.7175], ["Al", "2c", 0, 0, 0.5], ["Al", "4i", 0.152, 0, 0.4229], ["Al", "4i", 0.3258, 0, 0.9702], ["Al", "4i", 0.4999, 0, 0.2878]], "relaxed_in": "r²SCAN", "starting_structure": "a calculated one from the Alexandria database"}, "values": {"plasma_frequency_eV": 3.22, "rms_fermi_velocity_1e5_m_per_s": 4.62, "resistivity_times_mean_free_path_1e-16_ohm_m2": 24.0, "lowest_plasma_frequency_eV": 2.49, "highest_plasma_frequency_eV": 3.98, "resistivity_times_mean_free_path_along_best_axis_1e-16_ohm_m2": 15.8, "resistivity_times_mean_free_path_along_worst_axis_1e-16_ohm_m2": 38.5}, "ground_state": {"method": "r²SCAN", "program": "dft", "energy_above_hull_meV_per_atom": 62, "magnetic_order": "none"}, "notes_on_the_results": {"notes": ["The plasma frequency is 3.98 eV along b, 3.01 at 2° from c and 2.49 at 2° from the normal to the bc plane, with a root mean square of 3.22. On their own k-mesh, these sums have 0.38 states per eV and atom at the Fermi level.", "The resistivity times λ is 15.8 × 10⁻¹⁶ Ω m² along b, 28.0 at 4° from c and 38.5 at 4° from the normal to the bc plane, with a harmonic mean of 24.0."]}, "run_times": {"this_property": ["r²SCAN single point with band energies, 7 runs (14 atoms, 160 k-points): from 13 s (bands at 85 k-points) to 73 s (bands at 1,412 k-points) on 16 vCPUs (AMD EPYC), summing to 3.4 min.", "BoltzTraP2, band interpolation and Boltzmann transport, 4 runs (14 atoms, 7 bands): from 2 s (184 irreducible k-points) to 10 s (1,412 irreducible k-points) on 4 vCPUs (AMD EPYC), summing to 20 s.", "Together these used 55 vCPU-minutes."]}}